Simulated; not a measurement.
{"formula": "YSn2", "space_group": "Cmcm", "property": "vacancy", "of": {"defect": "Y vacancy", "charge": 0}, "method": {"name": "r²SCAN supercell, relaxed in a fixed cell", "program": "dft", "known_error": "In 25 pure metals the vacancy's energy was 0.3 eV from the measured one on average and up to 1.1 eV off; no alloy or metallic compound was checked, and of magnetic compounds only two oxides, whose O vacancies were 0.3 and 0.9 eV too high."}, "notes": ["It is in a supercell of 54 atoms that repeats every 10.6 Å.", "Its cell was run without spin, so no moment was looked for.", "In the compound the chemical potential of Y is at most its element's, and wherever it is lower, the vacancy costs less by as much.", "The values leave out spin–orbit coupling."], "structure": {"cell": {"a": 4.394, "b": 16.661, "c": 4.323}, "sites": [["Y", "4c", 0, 0.1009, 0.25], ["Sn", "4c", 0, 0.4396, 0.25], ["Sn", "4c", 0, 0.7486, 0.25]], "relaxed_in": "r²SCAN", "starting_structure": "a calculated one from the Materials Project"}, "values": {"formation_energy_with_its_atom_put_in_its_element_eV": 3.58, "the_same_with_no_atom_moved_eV": 3.79, "element_as": "hcp Y (space group P6_3/mmc, ferromagnetic in r²SCAN, unlike the real metal; the moments lower that metal by about 40 meV per Y atom)", "change_of_net_moment_muB": null}, "ground_state": {"method": "r²SCAN", "program": "dft", "energy_above_hull_meV_per_atom": 0, "magnetic_order": "none"}, "notes_on_the_results": {"notes": ["Relaxing moves the nearest atoms: 10 Sn by between 0.17 Å inwards and 0.01 Å outwards.", "A learned potential (PET-OMat) gave DFT its first guess, and found no other low minimum by pushing the atoms around this vacancy."]}, "run_times": {"this_property": ["The learned potential PET-OMat, relaxations of a supercell with a vacancy (53 atoms, 1 defect position): 25 s on 16 vCPUs (AMD EPYC).", "r²SCAN relaxation in a fixed cell, 2 runs (16 k-points): 56 s (53 atoms, 5 steps) and 56 s (54 atoms, 4 steps) on 16 vCPUs (Intel Xeon).", "r²SCAN single point, 2 runs (6 atoms): 8 s (144 k-points) and 33 s (1,152 k-points) on 4 vCPUs (Intel Xeon).", "r²SCAN single point, 2 runs (53 atoms): 45 s (16 k-points) and 2.2 min (128 k-points) on 16 vCPUs (Intel Xeon).", "Together these used 86 vCPU-minutes.", "Its runs, timed or not, include those on the perfect crystal, but not any shared ones behind its element's energy."]}}